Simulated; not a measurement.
{"series": "surface segregation, as the cover changes (dopant: C; crystal: Si; face: (001)-2×1)", "what_changes": "the cover", "about": "These values are gathered from the members' own records, and the series may have further members that aren't given here. A pair of members is compared in the methods that have both. The methods disagree on it if two put it in opposite orders, each by more than any stated margin, and it's otherwise too close to tell if one is within that margin. Signs are counted likewise. A percentage is null where the mean size is within the margin. Agreement between methods doesn't show that they're right.", "quantities": [{"quantity": "the segregation energy from a deep layer to the lowest site in the outermost layer of the atoms that it replaces, with any cover left in place, in eV", "methods_and_checks": ["Plane-wave PAW DFT on slabs in the DFT code, with no zero-point terms. The structures were relaxed with r²SCAN+rVV10, and any other method is a single point on those. This sort of step missed our check against measurements. Against 6 measured segregation enthalpies on Si(001) and Ge(001), r²SCAN+rVV10 was off by 0.29 eV on average (53% of their mean size), and too low in 4. On the same structures the error was 0.30 eV (53%) in HSE06-D3(BJ), 0.26 eV (47%) in rev-vdW-DF2, 0.28 eV (51%) in RPBE. Of 9 differences over 0.3 eV between those cases, r²SCAN+rVV10 had the right sign in 8, and was off by 0.39 eV (72%) on average. The references are all one laboratory's, from growth that may not have reached equilibrium, and no compound was checked. RPBE has no dispersion term, so can put a state that dispersion binds, as it does a large adsorbed molecule, far too high. The methods' agreement is therefore also counted without it. "], "members": [{"member": "Br", "r²SCAN+rVV10": 0.62, "HSE06-D3(BJ)": 0.61, "rev-vdW-DF2": 0.57, "RPBE": 0.57, "ωB97M-V": 0.69}, {"member": "Cl", "r²SCAN+rVV10": 0.81, "HSE06-D3(BJ)": 0.77, "rev-vdW-DF2": 0.76, "RPBE": 0.75, "ωB97M-V": 0.87}, {"member": "H", "r²SCAN+rVV10": -0.94, "HSE06-D3(BJ)": -1.01, "rev-vdW-DF2": -0.85, "RPBE": -0.96, "ωB97M-V": -0.87}, {"member": "none", "r²SCAN+rVV10": -0.85, "HSE06-D3(BJ)": -0.78, "rev-vdW-DF2": -0.69, "RPBE": -0.74}], "agreement": {"margin": 0.03, "all methods but RPBE": {"on_each_member's_sign": {"agree": 4, "disagree": 0}, "on_each_pair's_order": {"agree": 6, "disagree": 0}}, "all methods": {"on_each_member's_sign": {"agree": 4, "disagree": 0}, "on_each_pair's_order": {"agree": 6, "disagree": 0}}, "HSE06-D3(BJ) against r²SCAN+rVV10": {"on_each_member's_sign": {"agree": 4, "disagree": 0}, "on_each_pair's_order": {"agree": 6, "disagree": 0}, "mean_difference": -0.0125, "mean_absolute_difference_as_percent_of_the_mean_size": 5.9, "mean_absolute_difference_in_changes_between_members_as_percent_of_their_mean_size": 6.7}, "rev-vdW-DF2 against r²SCAN+rVV10": {"on_each_member's_sign": {"agree": 4, "disagree": 0}, "on_each_pair's_order": {"agree": 6, "disagree": 0}, "mean_difference": 0.0375, "mean_absolute_difference_as_percent_of_the_mean_size": 10.9, "mean_absolute_difference_in_changes_between_members_as_percent_of_their_mean_size": 11.5}, "ωB97M-V against r²SCAN+rVV10": {"on_each_member's_sign": {"agree": 3, "disagree": 0}, "on_each_pair's_order": {"agree": 3, "disagree": 0}, "mean_difference": 0.0667, "mean_absolute_difference_as_percent_of_the_mean_size": 8.4, "mean_absolute_difference_in_changes_between_members_as_percent_of_their_mean_size": 0.6}, "RPBE against r²SCAN+rVV10": {"on_each_member's_sign": {"agree": 4, "disagree": 0}, "on_each_pair's_order": {"agree": 6, "disagree": 0}, "mean_difference": -0.005, "mean_absolute_difference_as_percent_of_the_mean_size": 7.5, "mean_absolute_difference_in_changes_between_members_as_percent_of_their_mean_size": 8.0}}}, {"quantity": "the segregation energy from a deep layer to the lowest site in the second outermost layer of the atoms that it replaces, with any cover left in place, in eV", "methods_and_checks": ["Plane-wave PAW DFT on slabs in the DFT code, with no zero-point terms. The structures were relaxed with r²SCAN+rVV10, and any other method is a single point on those. This sort of step missed our check against measurements. Against 6 measured segregation enthalpies on Si(001) and Ge(001), r²SCAN+rVV10 was off by 0.29 eV on average (53% of their mean size), and too low in 4. On the same structures the error was 0.30 eV (53%) in HSE06-D3(BJ), 0.26 eV (47%) in rev-vdW-DF2, 0.28 eV (51%) in RPBE. Of 9 differences over 0.3 eV between those cases, r²SCAN+rVV10 had the right sign in 8, and was off by 0.39 eV (72%) on average. The references are all one laboratory's, from growth that may not have reached equilibrium, and no compound was checked. RPBE has no dispersion term, so can put a state that dispersion binds, as it does a large adsorbed molecule, far too high. The methods' agreement is therefore also counted without it. "], "members": [{"member": "Br", "r²SCAN+rVV10": -0.47, "HSE06-D3(BJ)": -0.47, "rev-vdW-DF2": -0.44, "RPBE": -0.43, "ωB97M-V": -0.48}, {"member": "Cl", "r²SCAN+rVV10": -0.52, "HSE06-D3(BJ)": -0.53, "rev-vdW-DF2": -0.48, "RPBE": -0.46, "ωB97M-V": -0.54}, {"member": "H", "r²SCAN+rVV10": -0.49, "HSE06-D3(BJ)": -0.51, "rev-vdW-DF2": -0.46, "RPBE": -0.49, "ωB97M-V": -0.48}, {"member": "none", "r²SCAN+rVV10": -0.29, "HSE06-D3(BJ)": -0.18, "rev-vdW-DF2": -0.23, "RPBE": -0.26}], "agreement": {"margin": 0.03, "all methods but RPBE": {"on_each_member's_sign": {"agree": 4, "disagree": 0}, "on_each_pair's_order": {"agree": 4, "disagree": 0, "too_close_to_tell": 2}}, "all methods": {"on_each_member's_sign": {"agree": 4, "disagree": 0}, "on_each_pair's_order": {"agree": 3, "disagree": 0, "too_close_to_tell": 3}}, "HSE06-D3(BJ) against r²SCAN+rVV10": {"on_each_member's_sign": {"agree": 4, "disagree": 0}, "on_each_pair's_order": {"agree": 4, "disagree": 0, "too_close_to_tell": 2}, "mean_difference": 0.02, "mean_absolute_difference_as_percent_of_the_mean_size": 7.9, "mean_absolute_difference_in_changes_between_members_as_percent_of_their_mean_size": 56.3}, "rev-vdW-DF2 against r²SCAN+rVV10": {"on_each_member's_sign": {"agree": 4, "disagree": 0}, "on_each_pair's_order": {"agree": 4, "disagree": 0, "too_close_to_tell": 2}, "mean_difference": 0.04, "mean_absolute_difference_as_percent_of_the_mean_size": 9.0, "mean_absolute_difference_in_changes_between_members_as_percent_of_their_mean_size": 14.1}, "ωB97M-V against r²SCAN+rVV10": {"on_each_member's_sign": {"agree": 3, "disagree": 0}, "on_each_pair's_order": {"agree": 1, "disagree": 0, "too_close_to_tell": 2}, "mean_difference": -0.00667, "mean_absolute_difference_as_percent_of_the_mean_size": 2.7, "mean_absolute_difference_in_changes_between_members_as_percent_of_their_mean_size": 60.0}, "RPBE against r²SCAN+rVV10": {"on_each_member's_sign": {"agree": 4, "disagree": 0}, "on_each_pair's_order": {"agree": 3, "disagree": 0, "too_close_to_tell": 3}, "mean_difference": 0.0325, "mean_absolute_difference_as_percent_of_the_mean_size": 7.3, "mean_absolute_difference_in_changes_between_members_as_percent_of_their_mean_size": 26.8}}}]}